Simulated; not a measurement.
{"formula": "FeNi4Pt4", "space_group": "I4/mmm", "property": "relaxed structure and formation energy", "method": {"name": "r²SCAN", "program": "dft", "known_error": "On magnetic metals in our tests, it missed measured formation enthalpies by 0.08 eV per atom and volumes by 2% on average. Its competing phases and elements may have used any of our builds. Put on one zero, their energies agreed within 0.13 meV per atom in nine of ten, but about one magnetic run in fifty ended in another state."}, "notes": ["A learned potential took the relaxation's first steps, and DFT finished it. No distortion of lower symmetry was looked for, except any that an order of spins or orbitals brings, so the crystal may be unstable against one.", "The values with spin–orbit coupling rest on a further run, with no atom moved and the spins started along c. All the others leave it out.", "The hull is built from a list of measured and predicted phases of these elements, in the same method. Most of those were relaxed by a learned potential and then loosely by DFT, which in a few left the potential's cell as it was.", "In our tests the cohesive energies of 22 transition metals missed by 0.4 eV per atom on average, and a compound carries its elements' errors in proportion.", "The states at the Fermi level are averaged over about 0.1 eV.", "The formation energy is relative to ferromagnetic bcc Fe, ferromagnetic fcc Ni and fcc Pt.", "r²SCAN puts the magnetic metals Cr, Fe and Co too low in energy beside many of their compounds, so one that has been made can seem unstable, most of all where that element is among its competing phases. In our tests, the formation energies of CoSb, Co₂P, Zr₂Co, HfCo₂, FeGe, FeSi and Cr₃Si lay about 0.1 to 0.2 eV per atom above measured ones, but those of Pt's alloys with Cr or Fe (CrPt₃, FePt, FePt₃ and Fe₃Pt) lay about as far below.", "r²SCAN can give a metal moments that are too large, or that the real one lacks, and can choose the wrong order."], "values": {"formation_energy_eV_per_atom": -0.133, "energy_above_hull_meV_per_atom": 68, "cohesive_energy_eV_per_atom": 5.24, "band_gap_eV": 0.0, "states_at_fermi_level_per_eV_per_atom": 0.67, "unenhanced_sommerfeld_coefficient_mJ_per_K2_per_mol_of_atoms": 1.58, "density_g_per_cm3": 15.08, "volume_Å3_per_atom": 13.1, "magnetic_order": "ferromagnetic", "kind_of_order_is_decided_in_this_method": true, "net_moment_μB_per_formula_unit": 7.97, "formation_energy_with_spin_orbit_eV_per_atom": -0.126, "band_gap_with_spin_orbit_eV": 0.0, "states_at_fermi_level_with_spin_orbit_per_eV_per_atom": 0.72, "dimensions_of_bonding": 3, "is_polar": false, "nearest_neighbours_Å": {"Ni–Ni": 2.53, "Fe–Pt": 2.63}, "neighbours": {"Fe": "8 Pt at 2.63 Å and 4 Ni at 2.74 Å [cuboctahedron]", "Ni": "5 Ni (1 at 2.53 and 4 at 2.56 Å), 6 Pt (4 at 2.67 and 2 at 2.68 Å) and 1 Fe at 2.74 Å [cuboctahedron]", "Pt": "2 Fe at 2.63 Å, 4 Pt at 2.65 Å and 6 Ni (4 at 2.67 and 2 at 2.68 Å) [cuboctahedron]"}, "shortest_distances_of_other_pairs_Å": {"Fe–Fe": 3.67}, "lowest_mixture_of_other_formulas": [{"formula": "FeNi5Pt6", "space_group": "Cmmm", "share_of_atoms": 0.5, "formation_energy_eV_per_atom": -0.191, "structure_is_from": "OQMD"}, {"formula": "FeNiPt2", "space_group": "P4/mmm", "share_of_atoms": 0.278, "formation_energy_eV_per_atom": -0.305, "structure_is_from": "the Materials Project"}, {"formula": "Ni3Pt", "space_group": "Pm-3m", "share_of_atoms": 0.222, "formation_energy_eV_per_atom": -0.09, "structure_is_from": "the Materials Project"}], "energy_above_that_mixture_meV_per_atom": 67}, "structure": {"cell": {"a": 8.011, "c": 3.674}, "sites": [["Fe", "2a", 0, 0, 0], ["Ni", "8i", 0.342, 0, 0], ["Pt", "8h", 0.3344, 0.3344, 0]], "relaxed_in": "r²SCAN", "before_relaxation": {"source": "a calculated one from the Alexandria database", "space_group": "I4/mmm", "cell": {"a": 8.054, "c": 3.719}, "sites": [["Fe", "2a", 0, 0, 0], ["Ni", "8i", 0.3399, 0, 0], ["Pt", "8h", 0.3342, 0.3342, 0]]}}, "notes_on_the_results": {"notes": ["The crystal lies 68 meV per atom above another structure of this formula, one from Alexandria in space group I4/mmm too but with its atoms arranged differently. That structure has a formation energy of −0.201 eV per atom and 13.0 Å³ per atom, and is listed with 9 atoms in its primitive cell. On its own mesh of k-points, that structure's gap is zero in r²SCAN."]}, "run_times": {"relaxation_and_ground_state": ["The learned potential PET-OMat, first guess at the structure, which DFT may not use (9 atoms): 13 s on 4 vCPUs (AMD EPYC).", "r²SCAN single point, 7 runs: from 6 s (9 atoms, 81 k-points, spin-polarised) to 17 s (9 atoms, 768 k-points, spin-polarised, light settings) on 4 vCPUs (AMD EPYC), summing to 73 s.", "r²SCAN single point, 7 runs (spin-polarised): from 8 s (18 atoms, 160 k-points, light settings) to 93 s (36 atoms, 192 k-points, light settings) on 16 vCPUs (AMD EPYC), summing to 3.7 min.", "r²SCAN relaxation, 2 runs (spin-polarised): 6 s (9 atoms, 320 k-points, 6 steps) and 12 s (18 atoms, 180 k-points, 5 steps) on 16 vCPUs (AMD EPYC).", "r²SCAN single point with band energies (9 atoms, 1,029 k-points, bands at 229 k-points, spin-polarised): 13 s on 16 vCPUs (AMD EPYC).", "r²SCAN single point with density of states (9 atoms, 192 k-points, 1,536-point k-mesh for the density of states, spin-polarised): 8 s on 16 vCPUs (AMD EPYC).", "r²SCAN+SOC single point with density of states (9 atoms, 192 k-points, 1,536-point k-mesh for the density of states): 21 s on 16 vCPUs (AMD EPYC).", "Together these used 81 vCPU-minutes."]}}